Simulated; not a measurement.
{"formula": "AgMnO4", "space_group": "P2_1/c", "property": "self-trapping of a carrier as a small polaron", "of": {"carrier": "hole"}, "method": {"name": "r²SCAN supercell at one k-point, searched from several distortions in PBEsol, with the carrier's self-interaction avoided by taking its energy from an orbital of the distorted, neutral cell and its forces from a run with a twentieth of it, and corrected for the cell's size", "program": "VASP 6.6.1, with our DFT code for the permittivities, and pydefect 0.10.1 for the correction", "known_error": "In 34 cases in oxides and halides, of which only three were free holes, it agreed with measurement on whether a carrier traps itself."}, "notes": ["The remaining notes are on the crystal's structure and ground state.", "r²SCAN puts Cu's and Ag's filled d levels too high, so such a compound's gap is typically 0.8 to 1.5 eV too narrow, and can close."], "caution": "Some of these results are doubtful; see the notes after them.", "values": {"trapping_energy_eV": null}, "structure": {"cell": {"a": 5.568, "b": 8.269, "c": 8.687, "beta": 126.11}, "sites": [["Ag", "4e", 0.0986, 0.0395, 0.343], ["Mn", "4e", 0.3915, 0.6884, 0.6532], ["O", "4e", 0.1973, 0.646, 0.0892], ["O", "4e", 0.23, 0.5612, 0.4826], ["O", "4e", 0.2818, 0.2264, 0.788], ["O", "4e", 0.4212, 0.6152, 0.8369]], "relaxed_in": "r²SCAN", "starting_structure": "a measured one from the Crystallography Open Database"}, "ground_state": {"method": "r²SCAN", "program": "our DFT code", "energy_above_hull_meV_per_atom": 75, "magnetic_order": "none"}, "notes_on_the_results": {"notes": ["The supercell has 96 atoms, and its images lie 11.1 Å apart. In that cell, at one mean-value k-point, away from Γ, VASP relaxed six starting distortions with PBEsol, in which none gave a state that counts as trapped, and then the likeliest of them with r²SCAN. In r²SCAN, at that k-point, the undistorted cell's highest filled orbital is 48% on Ag, 44% on O and 9% on Mn, counting only what lies within spheres about the atoms. The hole's level is the energy of the highest filled orbital of the distorted, neutral cell.", "Self-trapping energy: not settled, since from one starting structure its level reached the other band edge, which a semilocal gap puts too near, and the method can't follow it there.", "In the lowest localised structure that was reached in r²SCAN, by a relaxation that didn't finish, the hole costs 2.12 eV more than a free one at the valence-band top, and its level lies 0.12 eV above that edge. That energy includes anything that the crystal would gain by the same distortion without the hole. These numbers, and the structure below, are only for information and may be wrong.", "18% of its orbital is on one Ag, with 28% in all on two O, up to 4.5 Å away. The Ag's 6 bonds to O, of 2.23 to 2.54 Å, change by between −0.01 and +0.15 Å. At one O, the angle between its two bonds closes from 129° to 121°.", "These energies already include pydefect's correction for the cell's small size, mostly for the ions' polarisation beyond it. It lowers the hole's energy by 0.05 eV and deepens its level by 0.08 eV, but those parts depend on the supercell. The correction uses a high-frequency permittivity of 7.3 to 9.4 by axis, and a static permittivity of 9.5 to 12.7 by axis.", "Another form of this crystal is 5 meV per atom lower, so this one may be unstable to a distortion that this supercell can't hold."]}, "run_times": {"this_property": ["Our DFT code, r²SCAN single point (24 atoms, 36 k-points): 14 s on 4 vCPUs (Intel Xeon 6975P-C).", "Our DFT code, r²SCAN DFPT Γ-point phonons, permittivity and Born charges with their ground state (24 atoms, 120 k-points, further k-points of its own for the field's response): 10 min on 16 vCPUs (Intel Xeon).", "pydefect, finite-size charge corrections, 2 runs: 3 to 5 s each on 4 vCPUs (AMD EPYC)."]}}